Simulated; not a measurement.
{"property": "XPS core-level shifts at a defect", "host": "4H-SiC", "formula": "SiC", "space_group": "P6_3mc", "defect": "N on a site of C next to a vacancy of C", "symbol": "N_C–v_C(+1)", "charge": 1, "series": ["Core-level shifts of N in 4H-SiC", "Core-level shifts of the host's atoms around a guest on a site of C next to a vacancy of C in 4H-SiC"], "method": "Every value is calculated by DFT, and not measured, in the plane-wave PAW program VASP 6.6.1. The cell has 160 sites, on a lattice from r²SCAN in our DFT code, with one mean-value k-point, a cutoff of 410 eV and the PAW files C, N and Si_GW. The start is the lowest state of this charge in an earlier search of many sites, shapes and spins, in r²SCAN and HSE06. Its relaxation is in the meta-GGA r²SCAN, as a closed shell. That state's bonds, charges and core levels are used to choose at most three atoms, within 5.5 Å of the defect. On that structure, r²SCAN, the screened hybrid HSE06 and the GGA PBEsol give each one's binding energy as the difference of two total energies (ΔSCF), without and with a whole core hole. Its electron leaves the cell, the valence electrons relax, and the atoms and the other core electrons are held. The hole has no spin, and there is no spin–orbit coupling. Such an energy holds a constant of the PAW file, so only its shift is given, from a reference in the same supercell. Our own code aligns each cell with the perfect one by its far atoms' core levels, and takes out the potential of a charged defect's images, as Kumagai and Oba's point charges (Phys. Rev. B 89, 195205) in the crystal's calculated static permittivity. Bader charges are from critic2, with the smooth valence density summed in the whole density's basins, so they can differ from all-electron ones. The warm-ups start from neutral atoms' density, which in a charged cell draws a harmless warning from VASP's mixer (BRMIX).", "definitions": "A positive shift is to a higher binding energy. It's that between two peaks of one sample, with one Fermi level, in the limit of few defects. A defect that moves the Fermi level also moves all the peaks together, which isn't counted. A charged defect's own potential is counted, with no screening by free carriers or by a nearby defect of the other sign. The initial-state part is from the Kohn–Sham core level in the ground state, and the screening part is the rest, which is negative where the electrons screen the hole better than at the reference. The final state is the one that an SCF with a closed shell reached, and there are no satellites, widths or intensities. Few atoms lie beside a dilute defect, so a shift doesn't show that its peak could be seen. A small v is a vacancy.", "lab_check": "This method missed its lab check, whose mark was a mean miss of 25%. On 36 shifts of a host's atom with one or two known bonds changed, r²SCAN's mean miss was 0.63 eV, or 56% of the measured shifts' mean size (59% in HSE06 and 52% in PBEsol). Of the 34 that were measured at 0.3 eV or more, it gave 33 the right sign and 1 almost no shift, but it gave the smaller shift of Si–H in silicon the wrong sign. All are lines of O, C, Si, Ge or As, so no metal's line was checked, and none was measured at a lone defect in a bulk crystal. They are of the same bond at a surface, at an interface or in a film, where its strain, screening and charge differ. Our shift was too large in 13 of the 14 where our defect was charged (mostly O–H), and too small in 15 of the 22 where it was neutral. On 6 shifts between two forms of a guest, mostly in heavily doped or implanted samples, r²SCAN's mean miss was 2.55 eV (89%), with every sign right. Most of that miss is from two shifts in SiO₂ between forms of opposite charge, which it made about 2.5 times too large.", "known_error": "In our tests in r²SCAN, a cell about twice as large moved 35 shifts at 16 charged defects by a mean 0.02 eV (1.5% of their mean size) and at most 0.08, and 12 shifts at 6 neutral ones by a mean 0.04 eV (6%) and at most 0.15, at a deep defect in silicon. A cutoff of 600 eV with harder PAW files for the light elements moved 20 shifts by a mean 0.01 eV (0.7%). Like atoms' core levels in the perfect cells differ by up to 0.04 eV, and mostly by under 0.01, so a shift of under 0.1 eV means little. Searching 61 defects again, with three times the random moves, found a lower state at 7 of their 183 stable charges (4%).", "notes": ["In our tests on a few gas molecules, the frozen core of this PAW file for Si made Si 2p shifts about 10% larger than all-electron ΔSCF's in PySCF with bonds to F or Cl, and about 20% with bonds to O."], "lines": [{"line": "N 1s", "atom": "N1", "which": "the defect's own N", "neighbours_in_r²SCAN": "4 Si at 1.88 to 1.90 Å", "Bader_charge_in_r²SCAN_e": -2.32, "against": "the line of N_C(+1) in the same crystal", "shift_eV": {"r²SCAN": -0.22, "HSE06": -0.22, "PBEsol": -0.21}, "agreement_between_methods": "The three methods agree on the sign. They span 0.01 eV, or 5% of their mean size.", "parts_in_r²SCAN_eV": {"initial_state": -0.17, "screening": -0.05}, "alignment_and_images_included_in_r²SCAN_eV": -0.05, "reference_sites_in_r²SCAN": [{"neighbours": "4 Si at 1.91 to 1.92 Å", "Bader_charge_e": -2.29}]}, {"line": "Si 2p", "atom": "Si3", "which": "the Si whose bonds the defect changes most, or one of several such, which is on or near a site of its own, 1.8 Å from the nearest part of the defect", "neighbours_in_r²SCAN": "2 C at 1.86 to 1.97 Å and 1 N at 1.90 Å", "Bader_charge_in_r²SCAN_e": 1.86, "against": "the line of Si on the same kind of site in the perfect crystal", "shift_eV": {"r²SCAN": 0.5, "HSE06": 0.57, "PBEsol": 0.53}, "shift_from_the_mean_line_of_all_its_sites_eV": {"r²SCAN": 0.49, "HSE06": 0.55, "PBEsol": 0.51}, "agreement_between_methods": "The three methods agree on the sign. They span 0.07 eV, or 13% of their mean size.", "parts_in_r²SCAN_eV": {"initial_state": 1.01, "screening": -0.51}, "alignment_and_images_included_in_r²SCAN_eV": 0.3, "reference_sites_in_r²SCAN": [{"is_this_atom's": true, "share": 0.5, "neighbours": "4 C at 1.88 to 1.89 Å", "Bader_charge_e": 2.74, "shift_from_the_mean_eV": -0.02}, {"share": 0.5, "neighbours": "4 C at 1.89 to 1.90 Å", "Bader_charge_e": 2.73, "shift_from_the_mean_eV": 0.02}]}, {"line": "C 1s", "atom": "C10", "which": "of the C at and around the defect, the one with the largest initial-state shift, which is on or near a site of its own, 2.9 Å from the nearest part of the defect", "neighbours_in_r²SCAN": "4 Si at 1.88 to 1.97 Å", "Bader_charge_in_r²SCAN_e": -2.64, "against": "the line of C on the same kind of site in the perfect crystal", "shift_eV": {"r²SCAN": 0.78, "HSE06": 0.81, "PBEsol": 0.75}, "shift_from_the_mean_line_of_all_its_sites_eV": {"r²SCAN": 0.8, "HSE06": 0.83, "PBEsol": 0.78}, "agreement_between_methods": "The three methods agree on the sign. They span 0.06 eV, or 8% of their mean size.", "parts_in_r²SCAN_eV": {"initial_state": 0.97, "screening": -0.19}, "alignment_and_images_included_in_r²SCAN_eV": 0.28, "reference_sites_in_r²SCAN": [{"share": 0.5, "neighbours": "4 Si at 1.88 to 1.90 Å", "Bader_charge_e": -2.73, "shift_from_the_mean_eV": -0.03}, {"is_this_atom's": true, "share": 0.5, "neighbours": "4 Si at 1.89 Å", "Bader_charge_e": -2.73, "shift_from_the_mean_eV": 0.03}]}], "structure_in_r²SCAN": {"shape": "One N lies on a 4-fold site of C, with 4 Si at 1.88 to 1.90 Å. A 4-fold site of C is empty, 3.17 Å from the N. The empty site of C is of kind 2 of 2, which has 4 Si at 1.89 Å in the perfect crystal. The site of C that holds N is of kind 1 of 2, which has 4 Si at 1.88 to 1.90 Å in the perfect crystal.", "largest_force_eV_per_Å": 0.03, "triplet_above_the_closed_shell_at_this_structure_and_k_point_eV": 1.17, "nearest_and_most_shifted_atoms": {"columns": "atom, x, y and z (Å from the defect's middle), Bader charge (e), and initial-state shift (eV; C 1s, N 1s and Si 2p) from its own site in the perfect crystal, or for one of the defect's own atoms from its reference", "rows": ["N1 -0.014 -0.923 -1.288 -2.32 -0.17", "Si2 -1.504 0.035 1.692 +2.06 +0.77", "Si3 -0.185 0.809 -0.526 +1.86 +1.01", "Si4 1.564 0.197 2.007 +2.00 +0.59", "Si5 0.007 -0.873 -3.165 +2.78 +0.91", "Si6 0.151 2.658 2.013 +1.98 +0.43", "Si7 -1.559 -1.790 -0.625 +2.78 +0.97", "Si8 1.554 -1.741 -0.604 +2.77 +1.05", "C9 1.452 1.731 -1.130 -2.62 +0.92", "C10 1.487 -1.630 1.273 -2.64 +0.97", "C11 -1.471 0.062 3.695 -2.62 +0.72", "C12 -1.464 3.511 1.293 -2.64 +0.73", "C13 -1.527 -1.749 -3.744 -2.74 +0.42", "C14 1.540 -3.505 -1.218 -2.72 +0.49", "C15 -1.522 -3.534 -1.237 -2.74 +0.38", "C16 1.552 -1.744 -3.742 -2.73 +0.44"]}, "references": {"N_C(+1)": "One N lies on a 4-fold site of C, with 4 Si at 1.91 to 1.92 Å. The site of C that holds N is of kind 1 of 2, which has 4 Si at 1.88 to 1.90 Å in the perfect crystal."}, "primitive_cell_Å": ["3.0779 0.0000 0.0000", "-1.5390 2.6655 0.0000", "0.0000 0.0000 10.0772"], "supercell_matrix": [[0, 4, 0], [2, -1, -1], [-5, -2, 0]], "nearest_image_Å": 12.3}, "run_times": ["r²SCAN relaxation in VASP, with core levels and a triplet's single point, 2 runs (159 to 160 atoms): 338 to 421 s each on 16 vCPUs (AMD EPYC).", "r²SCAN relaxation of the perfect cell in VASP, with core levels and Bader charges (160 atoms): 369 s on 16 vCPUs (AMD EPYC).", "r²SCAN single point in VASP, and its Bader charges in critic2, 3 runs (159 to 160 atoms): 228 to 254 s each on 16 vCPUs (AMD EPYC).", "r²SCAN single points without a core hole and with each, in VASP, from a semilocal warm-up, 4 runs (159 to 160 atoms): 234 to 752 s each on 16 vCPUs (AMD EPYC, Intel Xeon).", "HSE06 single point without a core hole, in VASP, from a semilocal warm-up, 3 runs (159 to 160 atoms): 588 to 729 s each on 16 vCPUs (AMD EPYC).", "HSE06 single point with a core hole, in VASP, from a semilocal warm-up, 8 runs (159 to 160 atoms): 397 to 755 s each on 16 vCPUs (AMD EPYC, Intel Xeon).", "PBEsol single points without a core hole and with each, in VASP, from a semilocal warm-up, 4 runs (159 to 160 atoms): 180 to 252 s each on 16 vCPUs (AMD EPYC).", "PBEsol single point without a core hole, in VASP, from a semilocal warm-up (160 atoms): 72 s on 16 vCPUs (AMD EPYC)."]}